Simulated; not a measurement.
{"formula": "LiN3·H2O", "space_group": "P6_3/mcm", "property": "effective masses", "method": {"name": "r²SCAN without spin–orbit coupling or phonons, as the bare bands' conductivity masses, averaged over each edge's carriers at 300 K", "program": "The DFT code and BoltzTraP2 26.3.1", "known_error": "In our tests against HSE06 with spin–orbit coupling, r²SCAN's mean masses were 8% off for the electrons of 12 semiconductors and 13% off for the holes of nine, which were mostly too light."}, "notes": ["A carrier's mass is the harmonic mean over directions.", "The distance to the next band is the least at one k-point, among the states within 0.1 eV of the edge.", "The remaining notes are on the crystal's structure and ground state.", "r²SCAN makes azides too stable beside N₂. So an azide can seem stable though the real one would release energy by giving off N₂.", "The gap in r²SCAN is typically 20 to 30% too narrow, by our tests."], "structure": {"cell": {"a": 9.173, "c": 5.496}, "sites": [["Li", "2b", 0, 0, 0], ["Li", "4d", "1/3", "2/3", 0], ["O", "6g", 0.1782, 0, 0.25], ["N", "6g", 0.5952, 0, 0.25], ["N", "12j", 0.1475, 0.671, 0.25], ["H", "12j", 0.0987, 0.2908, 0.25]], "relaxed_in": "r²SCAN", "starting_structure": "a measured one from the Crystallography Open Database"}, "values": {"electron_mass_mₑ": 1.1, "electron_masses_by_direction_mₑ": {"in the ab plane": 1.1, "along c": 1.3}, "electron_density_of_states_mass_mₑ": 1.5, "effective_density_of_conduction_states_at_300_K_per_cm3": 4.4e+19, "conduction_bottom_at": "Γ", "distance_to_the_next_conduction_band_eV": 0.0, "hole_mass_mₑ": 2.2, "hole_masses_by_direction_mₑ": {"in the ab plane": 3.6, "along c": 1.2}, "hole_density_of_states_mass_mₑ": 2.4, "effective_density_of_valence_states_at_300_K_per_cm3": 9.6e+19, "valence_top_at": "Γ", "distance_to_the_next_valence_band_eV": 0.22}, "ground_state": {"method": "r²SCAN", "program": "dft", "energy_above_hull_meV_per_atom": 230, "magnetic_order": "none"}, "run_times": {"this_property": ["r²SCAN single point with band energies, 5 runs (42 atoms, 45 k-points): from 10 s (bands at 25 k-points) to 37 s (bands at 320 k-points) on 16 vCPUs (AMD EPYC), summing to 1.8 min.", "BoltzTraP2, band interpolation and Boltzmann transport (42 atoms, 7 bands, 155 irreducible k-points): 3 s on 4 vCPUs (AMD EPYC).", "Together these used 29 vCPU-minutes."]}}